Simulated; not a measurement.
{"material": "amorphous SiO₂/largely crystalline HfO₂ with an oxide layer of 75% La and 25% Lu", "family": "dipole layers between amorphous silica and largely crystalline hafnia", "design": {"dopant": "Lu", "codopant": "La", "share": 75}, "added_cations_1e14_per_cm2": {"La": 5.44, "Lu": 1.81}, "method": "Learned potentials made this structure. NEP89 quenched the two films, and PET-MAD relaxed them, and then, with every mass set to 25 u, melted the middle of the stack at 5000 K, held it at 3200 K for 4.5 ps, cooled it to 1400 K in 9 ps and then to 100 K, and relaxed it. r²SCAN at 500 eV (PAW, Γ point, dipole correction) then relaxed it for up to 12 steps, towards 0.12 eV/Å. Atoms tagged 0 stayed where the potentials put them, and those tagged 2 moved as one body. The undoped stacks' and crystalline oxides' values were calculated beforehand in the DFT code, with the same PAW files. A threshold shift is the vacuum step of a blank, which is the same stack with a layer of HfO₂, less this stack's.", "check_against_measurements": "This method missed its check: for six elements, differences between mean shifts were 0.32 V off, where 0.25 was allowed and predicting no change gives 0.44. That supports a large change's direction, and not its size. The other quantities are unchecked. No measured shift was compared for Lu.", "limits": "There is no silicon channel, gate metal or fixed charge, and the layer was put at the interface by hand. The potentials have no explicit long-range electrostatics. PET-MAD's energies favour large dipoles more than r²SCAN's do, so it probably exaggerates differences between layers. The slab's free faces can set its gap. The melt's height is fixed by an assumed volume for each oxide, which the added thickness mostly repeats.", "note": "This is one small glass. Its step scatters from glass to glass by 0.6 to 1.2 V, depending on the layer, so only the mean of many is a prediction. A state's shares are as the DFT code divides it among the atoms, and another division would give other shares.", "zero_of_the_shifts": "The blank only adds HfO₂ to HfO₂, which should shift nothing, yet its vacuum step lies 0.26 ± 0.05 V from that of the stack with no layer, for an unknown cause. So the zero of these shifts is unsure by about that much, and those from the blank were mostly more negative than the measured ones.", "threshold_shift_of_all_cells_V": {"mean": -0.518, "standard_error": 0.065, "cells": 128, "mean_from_the_stack_with_no_layer": -0.254}, "r2SCAN": {"vacuum_step_hafnia_less_silica_eV": 0.391, "slab_gap_eV": 3.795, "highest_filled_state_shares": {"O": 0.94, "Si": 0.0, "Hf": 0.04, "Lu": 0.01, "La": 0.01}, "lowest_empty_state_shares": {"O": 0.69, "Si": 0.25, "Hf": 0.01, "Lu": 0.0, "La": 0.05}, "threshold_shift_V": -1.786, "largest_force_left_eV_per_angstrom": 0.111, "dopants": {"La": {"effective_coordination_number": 5.29, "oxygen_bond_angstrom": 2.432, "share_of_its_oxygens_on_Si": 0.25, "share_of_its_oxygens_on_Hf": 0.86}, "Lu": {"effective_coordination_number": 5.43, "oxygen_bond_angstrom": 2.244, "share_of_its_oxygens_on_Si": 0.4, "share_of_its_oxygens_on_Hf": 0.6}}, "Si_O_Si_bridges": 41, "oxygens_on_one_Si": 13, "O_O_bonds": 0}, "structure_from_the_learned_potentials": {"cell_angstrom": [10.5, 10.5, 29.0], "elements": "O O Si O Si O O O O O Si Si O O O O O O O Si O O Si O O O O O Si O O O O Si O Si O Si O O Si O O O Si O O O Si O Si Si Si Si Si O O O O O O O O O Si Si Si Si O Si O Si O O O Hf O O O O O O O Hf Hf O O O O O Hf Hf O O O O O O Hf Hf O O Hf O Hf O O Hf Hf O Hf Hf O O Hf O Hf O O Hf O O O O O O Hf O Hf O O Hf O O O Hf O Hf Hf O O Hf Hf O O Lu O La La O O O O La O Lu La O La O La O O O", "tags": "11101100100001111100010011001010101110101001101101000000001100000111111121221212111222211121221111211111122112211222122221212222112211121122211211111111111111111111", "positions_angstrom": [[2.65, 1.345, 12.294], [10.3, 4.736, 9.377], [2.236, 0.431, 9.247], [2.556, 7.418, 8.492], [7.087, 5.647, 16.184], [8.4, 0.065, 13.038], [2.048, 0.667, 7.665], [3.734, 3.728, 5.732], [1.551, 9.527, 9.661], [0.396, 8.59, 7.448], [4.088, 7.032, 8.142], [5.14, 9.681, 6.613], [4.251, 5.845, 7.054], [5.405, 10.399, 15.012], [5.169, 0.145, 12.071], [9.079, 5.662, 11.337], [0.093, 7.371, 9.665], [10.177, 8.808, 14.271], [7.866, 5.01, 7.343], [4.957, 4.532, 6.416], [5.914, 10.472, 7.814], [8.195, 10.48, 9.169], [1.022, 4.642, 8.305], [4.654, 8.32, 7.352], [6.174, 1.415, 9.971], [6.003, 9.2, 9.982], [7.579, 8.41, 7.643], [7.849, 2.363, 8.082], [8.609, 9.264, 14.099], [9.134, 9.117, 5.571], [8.222, 9.851, 15.614], [1.551, 3.405, 7.394], [7.226, 4.318, 9.717], [1.189, 8.236, 8.796], [5.122, 7.649, 12.076], [10.418, 5.981, 10.451], [3.66, 4.723, 11.852], [7.139, 3.821, 8.162], [1.298, 3.527, 11.656], [9.204, 5.132, 5.2], [2.262, 4.718, 11.091], [6.347, 9.361, 5.537], [3.873, 10.435, 5.94], [2.279, 4.785, 9.425], [5.176, 0.274, 10.52], [7.524, 7.031, 5.456], [0.064, 1.345, 12.354], [1.42, 1.583, 10.004], [2.306, 0.413, 6.082], [3.796, 0.332, 9.697], [7.704, 5.474, 5.794], [7.001, 9.549, 8.638], [0.225, 5.644, 5.587], [2.143, 3.384, 5.852], [7.676, 8.526, 6.018], [5.615, 3.677, 7.633], [6.231, 4.824, 5.388], [2.024, 1.841, 5.348], [4.806, 6.824, 9.545], [8.524, 1.907, 10.918], [0.423, 7.21, 5.131], [0.58, 5.734, 7.181], [1.295, 9.807, 5.416], [1.266, 4.502, 5.023], [0.193, 8.676, 5.856], [5.703, 7.602, 10.649], [8.959, 1.47, 12.477], [7.75, 1.513, 9.554], [1.201, 5.963, 11.489], [7.485, 5.408, 10.883], [7.146, 6.917, 10.408], [1.356, 1.915, 11.601], [9.202, 6.926, 22.143], [2.33, 2.814, 19.209], [7.453, 9.679, 23.916], [5.705, 8.39, 23.536], [9.066, 2.902, 19.667], [2.207, 4.406, 21.953], [3.415, 9.103, 13.755], [3.956, 1.996, 23.975], [7.455, 1.578, 17.727], [6.535, 7.167, 16.024], [3.901, 5.53, 20.323], [9.209, 3.148, 23.541], [0.454, 0.562, 22.442], [5.71, 4.398, 21.956], [0.458, 1.996, 23.97], [4.888, 2.635, 13.934], [9.389, 6.581, 18.296], [2.351, 5.602, 17.99], [9.203, 8.391, 23.535], [0.109, 5.864, 16.817], [3.95, 9.68, 23.911], [7.454, 7.239, 23.963], [0.606, 5.207, 14.912], [4.893, 1.71, 17.114], [9.121, 9.597, 18.139], [0.458, 5.628, 20.343], [7.454, 5.807, 22.436], [5.789, 1.533, 18.994], [7.288, 8.264, 19.56], [4.278, 6.133, 14.282], [5.48, 8.956, 19.93], [0.338, 0.291, 20.238], [2.233, 10.152, 19.751], [3.952, 7.241, 23.962], [3.954, 4.436, 23.908], [2.206, 4.622, 19.796], [4.052, 10.416, 16.609], [0.45, 9.682, 23.907], [3.953, 5.809, 22.436], [5.078, 4.554, 13.376], [7.546, 5.605, 20.309], [7.458, 1.994, 23.977], [3.955, 0.562, 22.448], [0.456, 4.437, 23.904], [5.791, 5.304, 19.395], [5.708, 9.649, 21.958], [2.205, 6.929, 22.138], [5.709, 3.144, 23.543], [2.207, 1.676, 22.154], [5.596, 9.877, 18.116], [5.704, 6.923, 22.146], [5.088, 7.102, 18.621], [2.202, 9.652, 21.953], [9.207, 4.401, 21.953], [2.207, 3.148, 23.539], [5.708, 1.673, 22.161], [3.877, 0.598, 13.624], [1.314, 8.554, 18.819], [9.205, 1.677, 22.157], [7.456, 0.56, 22.449], [5.432, 3.378, 19.344], [2.459, 0.255, 17.862], [10.376, 1.367, 17.339], [2.203, 8.393, 23.532], [7.302, 0.612, 20.186], [3.036, 7.484, 18.094], [0.454, 5.811, 22.431], [7.459, 4.435, 23.911], [9.198, 9.652, 21.956], [9.281, 4.791, 19.543], [9.058, 1.124, 18.911], [0.455, 7.241, 23.958], [6.829, 5.012, 17.639], [5.478, 8.107, 14.167], [8.725, 5.706, 15.887], [2.16, 7.287, 14.253], [1.786, 2.55, 17.102], [3.503, 8.501, 19.845], [6.774, 4.939, 12.241], [6.648, 4.602, 14.965], [7.568, 8.142, 13.619], [0.25, 9.713, 16.487], [2.755, 0.854, 15.336], [7.281, 8.693, 17.396], [9.654, 8.271, 19.936], [4.221, 0.439, 20.218], [6.748, 1.861, 15.509], [0.114, 4.237, 17.952], [9.125, 4.864, 13.787], [8.54, 2.62, 13.544], [3.728, 8.406, 16.47], [1.254, 7.49, 16.405]]}, "structure_after_r2SCAN": {"cell_angstrom": [10.5, 10.5, 29.0], "elements": "O O Si O Si O O O O O Si Si O O O O O O O Si O O Si O O O O O Si O O O O Si O Si O Si O O Si O O O Si O O O Si O Si Si Si Si Si O O O O O O O O O Si Si Si Si O Si O Si O O O Hf O O O O O O O Hf Hf O O O O O Hf Hf O O O O O O Hf Hf O O Hf O Hf O O Hf Hf O Hf Hf O O Hf O Hf O O Hf O O O O O O Hf O Hf O O Hf O O O Hf O Hf Hf O O Hf Hf O O Lu O La La O O O O La O Lu La O La O La O O O", "tags": "11101100100001111100010011001010101110101001101101000000001100000111111121221212111222211121221111211111122112211222122221212222112211121122211211111111111111111111", "positions_angstrom": [[2.661, 1.343, 12.079], [10.304, 4.724, 9.374], [2.216, 0.443, 9.251], [2.556, 7.418, 8.492], [7.031, 5.731, 16.085], [8.432, -0.008, 12.752], [2.048, 0.667, 7.665], [3.734, 3.728, 5.732], [1.557, 9.525, 9.661], [0.396, 8.59, 7.448], [4.088, 7.032, 8.142], [5.14, 9.681, 6.613], [4.251, 5.845, 7.054], [5.295, 10.44, 14.89], [5.187, 0.144, 12.033], [9.078, 5.669, 11.311], [0.082, 7.368, 9.641], [10.109, 8.76, 14.058], [7.866, 5.01, 7.343], [4.957, 4.532, 6.416], [5.914, 10.472, 7.814], [8.204, 10.474, 9.149], [1.022, 4.642, 8.305], [4.654, 8.32, 7.352], [6.192, 1.415, 9.952], [5.99, 9.202, 9.951], [7.579, 8.41, 7.643], [7.849, 2.363, 8.082], [8.552, 9.252, 13.893], [9.134, 9.117, 5.571], [8.181, 9.94, 15.363], [1.551, 3.405, 7.394], [7.23, 4.344, 9.7], [1.189, 8.236, 8.796], [5.05, 7.652, 12.022], [10.416, 5.983, 10.434], [3.697, 4.768, 11.741], [7.139, 3.821, 8.162], [1.325, 3.565, 11.579], [9.204, 5.132, 5.2], [2.289, 4.755, 11.037], [6.347, 9.361, 5.537], [3.873, 10.435, 5.94], [2.289, 4.829, 9.373], [5.166, 0.291, 10.49], [7.524, 7.031, 5.456], [0.076, 1.435, 12.358], [1.316, 1.593, 9.921], [2.306, 0.413, 6.082], [3.79, 0.368, 9.657], [7.704, 5.474, 5.794], [7.001, 9.549, 8.638], [0.225, 5.644, 5.587], [2.143, 3.384, 5.852], [7.676, 8.526, 6.018], [5.615, 3.677, 7.633], [6.231, 4.824, 5.388], [2.024, 1.841, 5.348], [4.843, 6.808, 9.512], [8.581, 1.956, 10.84], [0.423, 7.21, 5.131], [0.58, 5.734, 7.181], [1.295, 9.807, 5.416], [1.266, 4.502, 5.023], [0.193, 8.676, 5.856], [5.703, 7.612, 10.632], [8.958, 1.457, 12.389], [7.767, 1.507, 9.533], [1.218, 5.991, 11.449], [7.478, 5.438, 10.866], [7.159, 6.952, 10.392], [1.332, 1.956, 11.515], [9.049, 7.156, 21.894], [2.24, 2.974, 19.002], [7.3, 9.909, 23.668], [5.552, 8.62, 23.288], [8.785, 3.138, 19.336], [2.054, 4.636, 21.704], [3.298, 9.153, 13.582], [3.803, 2.226, 23.726], [7.336, 1.649, 17.494], [6.479, 7.246, 15.896], [3.694, 5.716, 20.066], [9.056, 3.377, 23.292], [0.301, 0.792, 22.194], [5.557, 4.628, 21.707], [0.305, 2.226, 23.721], [4.792, 2.698, 13.81], [9.259, 6.759, 18.045], [2.261, 5.746, 17.727], [9.05, 8.621, 23.286], [0.074, 5.994, 16.687], [3.797, 9.91, 23.662], [7.301, 7.468, 23.714], [0.534, 5.212, 14.814], [4.752, 1.86, 16.939], [9.038, 9.796, 17.91], [0.292, 5.879, 20.115], [7.301, 6.037, 22.188], [5.681, 1.687, 18.815], [7.207, 8.492, 19.354], [4.156, 6.172, 14.2], [5.366, 9.085, 19.736], [0.203, 0.519, 19.977], [2.111, 10.331, 19.533], [3.798, 7.47, 23.714], [3.801, 4.666, 23.66], [1.992, 4.783, 19.545], [3.955, 10.554, 16.501], [0.297, 9.911, 23.658], [3.8, 6.039, 22.188], [5.031, 4.617, 13.343], [7.386, 5.851, 20.102], [7.305, 2.224, 23.729], [3.802, 0.792, 22.2], [0.303, 4.667, 23.655], [5.625, 5.436, 19.261], [5.555, 9.879, 21.709], [2.052, 7.159, 21.89], [5.556, 3.374, 23.294], [2.054, 1.906, 21.906], [5.496, 10.027, 17.926], [5.551, 7.152, 21.898], [5.0, 7.264, 18.473], [2.049, 9.882, 21.704], [9.054, 4.631, 21.704], [2.054, 3.378, 23.29], [5.554, 1.903, 21.913], [3.79, 0.627, 13.51], [1.199, 8.739, 18.566], [9.052, 1.907, 21.908], [7.303, 0.789, 22.201], [5.292, 3.522, 19.146], [2.312, 0.424, 17.637], [10.272, 1.571, 17.099], [2.05, 8.622, 23.283], [7.208, 0.832, 19.982], [2.954, 7.618, 17.908], [0.3, 6.041, 22.182], [7.306, 4.665, 23.662], [9.045, 9.882, 21.708], [9.091, 5.012, 19.351], [8.983, 1.321, 18.692], [0.302, 7.471, 23.71], [6.764, 5.147, 17.55], [5.356, 8.167, 14.122], [8.66, 5.741, 15.762], [1.986, 7.344, 14.023], [1.741, 2.722, 16.873], [3.374, 8.685, 19.63], [6.75, 4.964, 12.2], [6.569, 4.666, 14.886], [7.444, 8.176, 13.47], [0.197, 9.867, 16.292], [2.643, 0.951, 15.146], [7.216, 8.86, 17.212], [9.559, 8.464, 19.724], [4.087, 0.631, 19.966], [6.676, 1.884, 15.334], [0.12, 4.42, 17.894], [9.043, 4.822, 13.74], [8.458, 2.544, 13.48], [3.678, 8.543, 16.322], [1.185, 7.614, 16.175]]}, "run_times": ["melt and quench of 2 cells with the learned potential PET-MAD, 64 runs (164 atoms): 2,238 to 6,788 s each on 4 vCPUs (AMD EPYC, Intel Xeon).", "r²SCAN relaxation, 128 runs (164 atoms): 142 to 1,430 s each on 16 vCPUs (AMD EPYC, Intel Xeon).", "HSE06 single point, 4 runs (164 atoms): 454 to 847 s each on 16 vCPUs (AMD EPYC, Intel Xeon)."]}